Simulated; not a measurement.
{"formula": "Mo2P4O15", "space_group": "P2_1/c", "property": "magnetic ground state among collinear orders", "method": {"name": "r²SCAN+U (U = 2.7 eV on Mo)", "program": "dft", "known_error": "On oxides and halides with a U in our tests, it told rightly whether a magnet has a net moment or is an antiferromagnet in 158 of 184, missed measured ordered moments by 0.3 μB on average, and gave an order to 10 of 11 that really have none. Its competing phases and elements may have used any of our builds. Put on one zero, their energies agreed within 0.13 meV per atom in nine of ten, but about one magnetic run in fifty ended in another state."}, "notes": ["The moments are spins alone, and a site's is that within a sphere whose radius is about 0.4 of its atom's shortest bond. That holds only a third to three quarters of a 4d or 5d ion's spin.", "A label such as O7 counts that element's sites, in the structure's order.", "The gap in r²SCAN+U may be too narrow, but a U on Mo or W can also open a gap in a crystal that is really a metal.", "A U can give moments to a compound with one d electron that really has none, as it does the metal SrVO₃, and VO₂, whose ions really pair."], "caution": "Some of these results are doubtful; see the notes after them.", "structure": {"cell": {"a": 8.351, "b": 6.698, "c": 10.941, "beta": 105.67}, "sites": [["Mo", "4e", 0.2995, 0.2434, 0.3432], ["P", "4e", 0.0831, 0.6257, 0.6214], ["P", "4e", 0.3187, 0.5533, 0.1003], ["O", "2a", 0, 0, 0], ["O", "4e", 0.0471, 0.2294, 0.8309], ["O", "4e", 0.1735, 0.714, 0.0585], ["O", "4e", 0.2054, -0.0027, 0.2147], ["O", "4e", 0.2597, 0.1004, 0.6791], ["O", "4e", 0.3304, 0.0276, 0.4747], ["O", "4e", 0.3428, 0.0627, 0.9404], ["O", "4e", 0.4734, 0.6651, 0.1737]], "relaxed_in": "r²SCAN+U (U = 2.7 eV on Mo)", "starting_structure": "a calculated one from the Alexandria database"}, "values": {"magnetic_order": "antiferromagnetic", "kind_of_order_is_decided_in_this_method": true, "net_moment_μB_per_formula_unit": 0.0, "site_moments_μB": {"Mo": [0.43, -0.43], "O7": [0.11, -0.11]}, "list_of_orders": [{"order": "spins opposed in all of the Mo–Mo pairs at 5.23 Å, all at 5.35 Å, none at 5.47 Å, all at 5.50 Å and none at 5.91 Å", "energy_meV_per_magnetic_atom": -1.9}, {"order": "the ground state's order (spins opposed in all of the Mo–Mo pairs at 5.23 Å, all at 5.35 Å, none at 5.47 Å, all at 5.50 Å and all at 5.91 Å)", "energy_meV_per_magnetic_atom": -1.8}, {"order": "spins opposed in all of the Mo–Mo pairs at 5.23 Å, none at 5.35 Å, half at 5.47 Å, half at 5.50 Å and half at 5.91 Å", "energy_meV_per_magnetic_atom": -1.4}, {"order": "spins opposed in all of the Mo–Mo pairs at 5.23 Å, all at 5.35 Å, all at 5.47 Å, none at 5.50 Å and none at 5.91 Å", "energy_meV_per_magnetic_atom": -1.2}, {"order": "parallel spins", "energy_meV_per_magnetic_atom": 0}]}, "ground_state": {"method": "r²SCAN+U", "program": "dft", "energy_above_hull_meV_per_atom": 0}, "notes_on_the_results": {"notes": ["By their coarse meshes of k-points, the list's energies can be several meV off.", "Spins are opposed in all of the Mo–Mo pairs at 5.23 Å and in all at 5.35 Å. The spins form alternating (010) layers, 3.3 Å apart.", "This is the lowest state found from 12 collinear starts. The list's distances and energies, per Mo, are from rougher runs with fewer k-points, on the structure relaxed from parallel spins. With the full k-points, and relaxed only where that promised a gain, this state lies 1.8 meV per Mo below parallel spins. Relaxing this order promised next to no gain, so its structure is the one to which the parallel start relaxed. The order that is lowest in the list has no final run to set against this one, so the pattern of the opposed spins is in doubt. The list leaves out further states, from −1.1 up.", "The electrons with a U may settle in several states, and this is the lowest that a search found in this cell."]}}